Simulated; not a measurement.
{"formula": "BaGe4O9", "space_group": "P321", "property": "point defect", "of": {"defect": "Sb on Ge's site", "site": ["Ge", "6g", 0.1498, 0.6625, 0.5916]}, "method": {"name": "HSE06 supercell at one k-point, with the atoms relaxed from where r²SCAN left them after a search in PBEsol, and corrected for its size, with r²SCAN's changes of energy in a larger supercell of 168 atoms", "program": "VASP 6.6.1, with our DFT code for the band gap and the permittivities, and pydefect 0.10.1 for the correction", "known_error": "Twenty donors' levels were 0.13 eV from measured ones on average, but the eight deeper than 0.1 eV were 0.3 off and the worst 1.2; those tests had no larger supercell and no relaxation in the hybrid."}, "notes": ["Only the nearest neighbours are listed, so longer bonds may be left out. An element's sites are numbered in the order in which the structure lists them.", "The remaining notes are on the crystal's structure and ground state.", "The gap in r²SCAN is typically 20 to 30% too narrow, by our tests."], "caution": "Some of these results are doubtful; see the notes after them.", "structure": {"cell": {"a": 11.649, "c": 4.755}, "sites": [["Ba", "3e", 0.332, 0, 0], ["Ge", "1a", 0, 0, 0], ["Ge", "2d", "1/3", "2/3", 0.1011], ["Ge", "3f", 0.821, 0, 0.5], ["Ge", "6g", 0.1498, 0.6625, 0.5916], ["O", "3f", 0.5179, 0, 0.5], ["O", "6g", 0.0636, 0.1518, 0.2352], ["O", "6g", 0.1115, 0.7868, 0.6916], ["O", "6g", 0.182, 0.5885, 0.8752], ["O", "6g", 0.2502, 0.5137, 0.3256]], "relaxed_in": "r²SCAN", "starting_structure": "a calculated one from the Materials Project"}, "values": {"host_band_gap_eV": 5.26, "stable_charges": [1, -1], "transition_levels": [{"charges": "+1/-1", "above_valence_band_eV": 3.85, "below_conduction_band_eV": 1.41}]}, "ground_state": {"method": "r²SCAN", "program": "our DFT code", "energy_above_hull_meV_per_atom": 0, "magnetic_order": "none"}, "notes_on_the_results": {"notes": ["The perfect crystal gains by a distortion that a defect or a carrier set off in another calculation, so it is probably unstable at 0 K, and these numbers are for the undistorted form.", "Charges from +1 to −1 were calculated, in a supercell of 84 atoms whose images lie 9.5 Å apart. There, at one mean-value k-point, away from Γ, VASP relaxed 39 defect structures with PBEsol, and then, with r²SCAN, the best at each charge that the defect held. A relaxation stops, often at its first step in the second functional, once it is predicted to gain under 4 meV more in the first or 8 meV in the second, and that gain is counted. One that runs out of steps may have up to 50 meV left. The size correction (after Kumagai and Oba) uses a static permittivity of 9.8 to 12.0 by axis. Each of three sites of Ge had its own search through the charges. The numbers here are for the site Ge4, on which the defect costs least in r²SCAN, to within 0.05 eV, at a charge of −1. Of the four sites that Ge has, only three were calculated.", "VASP then relaxed the perfect cell and three of the defect's structures in HSE06, on the same lattice. The perfect cell's atoms moved by up to 0.01 Å, which gained 0.05 eV, and the defect's structures were given the same moves beforehand. The valence-band top is the perfect cell's highest level, moved by r²SCAN's step from its k-point to the true top. The gap of 5.26 eV is HSE06's by our DFT code on r²SCAN's structure, plus the 0.06 eV by which relaxing widened it at the cell's k-point.", "With r²SCAN, VASP also relaxed the states that are stable or nearly so in a larger supercell, of 168 atoms whose images lie 12.6 Å apart, and corrected them likewise. That changed their energies by +0.06 eV at +1, −0.05 eV at 0 and −0.09 eV at −1. HSE06 wasn't run in that cell, and its energies at those charges are given the same changes.", "As the Fermi level rises through the gap, the defect's charge goes from +1 to −1. (+1/−1) lies 3.85 eV above the valence-band top and 1.41 eV below the conduction-band bottom. It takes more than one electron at once (negative U), and there the charge 0 lies 0.50 eV higher.", "Counting from the valence-band top, the study from r²SCAN's energies, in HSE06's gap of 5.20 eV on r²SCAN's structure, has (+1/−1) at 3.74 eV.", "At a charge of +1, it has 6 O at 1.89 to 2.19 Å, where Ge had 4 O at 1.74 to 1.77 Å, and lies 0.3 Å off the site. At a charge of −1, it has 4 O at 1.95 to 2.09 Å, where Ge had 4 O at 1.74 to 1.77 Å, and lies 0.5 Å off the site, and one O atom has moved 1.2 Å off its site.", "The defect's own relaxation in HSE06 gained 0.02 eV at +1, 0.03 eV at 0 and 0.03 eV at −1.", "The levels on the other sites are only for information, and are from r²SCAN's energies in the first supercell, counted from HSE06's valence-band top. On Ge1 it costs 0.61 eV less in mid-gap, and has (+1/0) at 4.18 eV; (0/−1) unsettled at 4.70 eV. On Ge2 it costs 0.36 eV less in mid-gap, and has (+1/0) at 4.58 eV; (0/−1) unsettled at 5.04 eV.", "HSE06 often makes so wide a gap too narrow, by a few tenths of an eV or, in the widest, by over 2 eV, so levels may lie further from one edge or both than is given, and one just inside the true gap may be missed."]}, "run_times": {"this_property": ["Our DFT code, r²SCAN single point (42 atoms, 20 k-points): 28 s on 4 vCPUs (Intel Xeon 6975P-C).", "Our DFT code, HSE06 single point with band energies (42 atoms, 16 k-points, bands at 3 k-points): 3.6 min on 16 vCPUs (AMD EPYC).", "Our DFT code, r²SCAN single point with band energies (42 atoms, 45 k-points, bands at 4 k-points): 58 s on 4 vCPUs (Intel Xeon 6975P-C).", "Our DFT code, r²SCAN DFPT Γ-point phonons, permittivity and Born charges with their ground state (42 atoms, 20 k-points, further k-points of its own for the field's response): 2.7 min on 16 vCPUs (AMD EPYC).", "pydefect, finite-size charge corrections, 52 runs: 2 to 5 s each on 4 vCPUs, summing to 2.4 min.", "Its runs, timed or not, include those on the perfect crystal, and the semilocal search for the defect's structures."]}}